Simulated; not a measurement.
{"formula": "KCu2Se2", "space_group": "I4/mmm", "property": "phonon-limited electrical resistivity", "method": {"name": "Harmonic phonons and their coupling to the electrons by linear response in r²SCAN, without spin–orbit coupling, and then the Boltzmann equation, whose result our own script scales to the converged plasma energy", "program": "dft", "known_error": "In our tests it gave 0.35 to 1.6 times the measured resistivities of 37 compounds, and typically 0.85 times."}, "notes": ["The mesh of phonons stands for a supercell 11 Å wide. The electrons' smearing of 0.4 eV, with which the phonons were calculated, can hide a weak charge-density wave. For the sums over the Fermi surface, the phonons and their coupling were interpolated onto a much denser mesh.", "The resistivity that is given without an axis is the inverse of the conductivity's mean over directions, the mean free path is a mean too, and the plasma energy a root mean square.", "In our tests on 20 superconductors, λ in r²SCAN was typically 1.5 times the value inferred from experiment."], "caution": "Some of these results are doubtful; see the notes after them.", "values": {"resistivity_300K_microohm_cm": 46, "resistivity_by_axis_300K_microohm_cm": {"a": 33, "c": 240}, "resistivity_rise_300K_percent_per_K": 0.35, "resistivity_77K_microohm_cm": 9.1, "resistivity_of_8nm_wire_along_best_of_three_axes_300K_microohm_cm": 49, "current_weighted_mean_free_path_300K_nm": 5.4, "drude_lifetime_300K_fs": 15, "electronic_thermal_conductivity_by_wiedemann_franz_300K_W_per_m_K": 16, "plasma_energy_eV": 2.6, "plasma_energy_by_axis_eV": {"a": 3.1, "c": 1.2}, "root_mean_square_fermi_speed_1e6_m_per_s": 0.33, "states_of_both_spins_at_fermi_level_per_eV_per_atom": 0.51, "electron_phonon_coupling_lambda": 0.24, "transport_electron_phonon_coupling": 0.28, "phonon_energy_below_which_half_of_the_transport_coupling_lies_meV": 9.9, "phonon_energy_below_which_half_of_the_resistivity_at_77K_lies_meV": 7.8}, "structure": {"cell": {"a": 3.916, "c": 13.97}, "sites": [["K", "2a", 0, 0, 0], ["Cu", "4d", 0, 0.5, 0.25], ["Se", "4e", 0, 0, 0.3555]], "relaxed_in": "r²SCAN", "starting_structure": "a measured one from the Crystallography Open Database"}, "ground_state": {"method": "r²SCAN", "program": "dft", "energy_above_hull_meV_per_atom": 0, "magnetic_order": "none"}, "notes_on_the_results": {"notes": ["In μΩ cm, the resistivity is 1207 times the transport coupling, λ_tr, over the square of the plasma energy in eV, times 0.98 for how fully 300 K excites the phonons, and times 0.97 for the rest: the current favours the states that scatter least, and the bands change within kT of the Fermi level. The rise with temperature and the value at 77 K are by Ziman's formula, which at 77 K lay 10 to 80% above the full Boltzmann equation in our tests.", "The wire is a square one along a, the best of three directions at right angles, whose walls scatter every electron diffusely. Wires in other directions may differ: in our two tests on cubic metals, they gave up to 7% more in NiAl, and about twice as much in ReO₃.", "The mean free path isn't scaled to the converged plasma energy, and its convergence with the mesh for the Fermi surface wasn't checked. With an eighth of the points on the mesh for the Fermi surface, the resistivity comes out 3% lower, and changes by up to 3% along single directions, and the wire's differs by 2%. The full mesh's density of states is within 3% of the converged one. The phonons' own mesh wasn't refined. At q = (0.5, 0, 0.5) in the reciprocal axes of the cell that is given, where a distortion would double the primitive cell, the phonons are merely interpolated, so an instability there could be missed.", "The remaining notes are on the crystal's structure and ground state.", "The crystal's relaxation began in space group Fmmm with 5 atoms in the primitive cell, and ended within 0.03 Å of the higher symmetry of space group I4/mmm."]}, "run_times": {"this_property": ["r²SCAN single point, 2 runs (5 atoms): 10 s (100 k-points) and 16 s (800 k-points) on 4 vCPUs (Intel Xeon).", "r²SCAN relaxation (5 atoms, 400 k-points, 2 steps): 9 s on 4 vCPUs (Intel Xeon).", "r²SCAN DFPT electron–phonon coupling with its ground state, Boltzmann resistivity and Eliashberg equations (5 atoms, 432 k-points, 16-point q-mesh, 8,192-point fine k- and q-mesh): 26 min on 60 vCPUs (Intel Xeon).", "Together these used 26 vCPU-hours."]}}